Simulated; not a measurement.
{"material": "amorphous Hf₅₄Sr₂₅Nb₂₁ oxide", "family": "amorphous high-κ oxides", "design": {"base": "Hf", "second": "Sr", "second_percent": 25, "third": "Nb", "third_percent": 21, "fourth": null, "fourth_percent": 0, "nitrogen": 0}, "nominal_atomic_percent": {"Hf": 18.91, "Nb": 7.36, "O": 64.97, "Sr": 8.76}, "method": "One cell of this glass, which learned potentials quenched from the melt and DFT then relaxed. One cell's values scatter about the glass's. Springs kept the hot anions from pairing. So fast a quench leaves more disorder than a real glass has, and the composition may really crystallise or unmix. VASP then calculated the cells in r²SCAN+rVV10 at one k-point, without spin. A cell counts as relaxed if no force is over 0.15 eV/Å. A learned potential proposes how the ions follow a strain or a field, and directions in which it slides are pinned. That can leave one cell's modulus a fifth too high. The moduli are Voigt's averages, an upper bound. Neighbours are counted within 1.32 times the cation's usual distance to its three nearest anions, and their means are over the cations. The mean bond length averages each kind of bond's median. The formation energy is from the elements' crystals and molecules, whose runs had their own cutoff and k-meshes, with no correction. The electrons' responses are plain r²SCAN's. The spectrum is of independent electrons on a finer mesh, with the empty bands raised by HSE06's shift. Tauc's line is fitted where α is 30,000 to 200,000 per cm, and no gap is given where it ends well below the cells' lowest transitions. The index is at 633 nm, from ε∞ in a finite field, with that spectrum's dispersion.", "check_against_measurements": {"summary": "Against measurements on dense films and bulk glasses of oxides and oxynitrides, this method's mean error, and its root-mean-square error in a change, were: density 1% low and 5% (45 cases); Young's modulus 18% low and 21% (29 cases); index 1% high and 3% (34 cases); dielectric constant κ 3% low and 37% (76 cases); Tauc gap 13% low and 23% (31 cases, and 1 with no value). Over amorphous materials of all sorts, they were 1% high and 2% for 50 bond lengths, and 1% high and 13% for 53 coordination numbers. No formation energy or thermal conductivity was compared.", "properties": {"density": {"bar": "met", "least_change_taken_as_resolved": "12%"}, "Young's modulus": {"bar": "missed, with an error in a change of 21% (23% among films), against a bar of 11% and 64% for predicting no change", "least_change_taken_as_resolved": "26%"}, "refractive index": {"bar": "missed, with an error in a change of 4.1% among films, against a bar of 3.5% and 19% for predicting no change", "least_change_taken_as_resolved": "7%"}, "dielectric constant κ": {"bar": "missed, with an error in a change of 37% (45% among films), against a bar of 15% and 90% for predicting no change", "least_change_taken_as_resolved": "57%"}, "Tauc gap": {"bar": "missed, with an error in a change of 23%, against a bar of 9% and 39% for predicting no change", "least_change_taken_as_resolved": "26%"}, "mean bond length": {"bar": "missed, with an error in a change of 2.7% among films, against a bar of 2% and 22% for predicting no change", "least_change_taken_as_resolved": "4%"}, "mean coordination number": {"bar": "missed, with an error in a change of 13% (15% among films), against a bar of 10% and 69% for predicting no change", "least_change_taken_as_resolved": "17%"}}}, "atoms_in_the_cell": {"Hf": 20, "Nb": 6, "O": 64, "Sr": 9}, "density_g_per_cm3": 7.008, "youngs_modulus_gpa": 74.338, "mean_coordination": 6.086, "mean_bond_length_angstrom": 2.185, "formation_energy_ev_per_atom": -3.494, "static_dielectric_constant": 16.826, "refractive_index": 1.979, "tauc_gap_ev": 4.625, "bulk_modulus_gpa": 60.484, "shear_modulus_gpa": 28.698, "electronic_dielectric_constant": 3.792, "hse06_gap_between_levels_at_gamma_ev": 4.487, "failures": [], "structure_from_the_learned_potential": {"cubic_cell_side_angstrom": 11.259, "positions_angstrom": {"Hf": [[1.944, 3.812, 2.691], [8.929, 0.813, 5.111], [4.336, 1.963, 1.02], [5.089, 5.759, 7.139], [10.395, 8.506, 9.394], [8.886, 0.565, 1.696], [6.861, 4.719, 1.407], [8.8, 2.728, 10.718], [5.437, 8.726, 5.973], [9.758, 3.67, 2.633], [9.301, 9.106, 6.469], [1.847, 6.954, 1.863], [2.921, 9.53, 11.065], [3.089, 6.448, 4.774], [3.632, 5.201, 10.779], [6.092, 0.266, 3.774], [5.248, 7.681, 1.353], [6.034, 10.5, 0.262], [4.499, 10.917, 8.657], [11.149, 5.629, 10.629]], "Nb": [[5.332, 3.629, 4.232], [0.221, 11.16, 11.073], [3.374, 9.403, 3.478], [0.183, 3.196, 5.844], [8.29, 11.081, 8.949], [10.961, 6.391, 4.932]], "O": [[10.05, 4.062, 9.971], [5.358, 9.721, 4.057], [5.117, 7.736, 7.702], [1.315, 2.298, 6.958], [4.275, 0.231, 10.858], [8.856, 5.157, 1.652], [6.67, 6.587, 2.297], [6.442, 10.641, 9.324], [3.435, 8.482, 5.222], [10.038, 10.381, 5.079], [4.996, 8.865, 10.699], [6.898, 8.936, 1.134], [9.278, 7.07, 10.359], [5.777, 0.635, 1.79], [1.214, 2.77, 4.315], [5.295, 6.644, 5.245], [2.768, 11.004, 4.088], [7.015, 1.231, 5.25], [7.193, 3.911, 10.765], [8.189, 1.756, 9.039], [0.721, 9.253, 10.516], [5.46, 6.008, 0.18], [10.074, 7.329, 3.655], [4.064, 3.217, 10.748], [5.322, 3.474, 1.934], [0.194, 3.856, 1.715], [1.417, 5.77, 3.574], [3.675, 4.517, 3.975], [9.604, 6.997, 6.195], [5.306, 3.82, 6.095], [8.636, 11.136, 7.106], [7.792, 0.295, 11.246], [4.092, 1.498, 8.218], [2.96, 7.488, 0.213], [3.099, 5.799, 6.591], [8.492, 8.97, 8.463], [7.03, 4.222, 3.663], [10.165, 4.588, 4.369], [1.701, 4.904, 10.231], [7.972, 11.072, 3.327], [9.862, 1.619, 3.376], [1.2, 7.334, 5.461], [1.743, 10.902, 0.902], [4.769, 1.851, 4.043], [4.174, 9.612, 1.67], [1.68, 8.784, 2.808], [0.169, 6.754, 9.033], [3.832, 7.305, 2.869], [10.201, 10.369, 1.473], [10.993, 8.973, 7.561], [7.413, 8.673, 5.749], [2.666, 2.145, 1.921], [6.967, 5.437, 7.812], [4.802, 10.493, 6.746], [8.294, 2.635, 1.503], [2.779, 5.146, 1.419], [4.343, 5.115, 8.915], [0.128, 6.785, 0.963], [9.857, 10.562, 9.856], [0.148, 4.904, 6.556], [0.986, 0.823, 9.765], [9.795, 2.358, 6.117], [10.28, 1.455, 0.316], [2.958, 9.76, 9.071]], "Sr": [[0.489, 10.98, 3.287], [2.007, 7.812, 7.709], [9.126, 7.802, 1.5], [7.663, 6.461, 4.514], [2.112, 2.744, 9.143], [6.793, 7.413, 9.5], [9.339, 5.255, 7.897], [3.278, 1.328, 5.905], [5.922, 3.144, 8.768]]}}, "structure_relaxed_by_dft": {"cubic_cell_side_angstrom": 11.207, "positions_angstrom": {"Hf": [[2.063, 3.717, 2.744], [8.796, 0.899, 5.081], [4.337, 1.972, 0.941], [5.12, 5.761, 7.109], [10.344, 8.495, 9.319], [8.759, 0.543, 1.722], [6.855, 4.681, 1.428], [8.728, 2.677, 10.675], [5.415, 8.715, 5.933], [9.764, 3.624, 2.589], [9.247, 9.095, 6.426], [1.848, 6.833, 1.866], [2.881, 9.455, 11.021], [3.157, 6.34, 4.752], [3.597, 5.266, 10.756], [5.971, 0.284, 3.676], [5.298, 7.674, 1.408], [6.009, 10.444, 0.186], [4.43, 10.919, 8.576], [10.975, 5.634, 10.61]], "Nb": [[5.473, 3.427, 4.287], [0.199, 11.135, 11.042], [3.33, 9.312, 3.473], [0.144, 3.162, 5.807], [8.218, 11.068, 8.878], [10.953, 6.368, 4.91]], "O": [[10.002, 3.995, 9.916], [5.316, 9.653, 3.996], [5.139, 7.743, 7.668], [1.139, 2.211, 6.991], [4.25, 0.221, 10.775], [8.906, 5.068, 1.491], [6.786, 6.603, 2.286], [6.367, 10.601, 9.23], [3.428, 8.416, 5.22], [9.967, 10.428, 5.096], [5.015, 8.758, 10.698], [6.907, 9.006, 1.205], [9.234, 7.069, 10.353], [5.806, 0.626, 1.724], [1.287, 2.698, 4.363], [5.304, 6.644, 5.229], [2.654, 10.877, 4.09], [6.919, 1.668, 4.874], [7.13, 3.861, 10.725], [8.131, 1.79, 8.934], [0.717, 9.208, 10.441], [5.454, 5.973, 0.274], [10.093, 7.376, 3.665], [4.037, 3.251, 10.661], [5.357, 3.379, 1.963], [0.297, 3.802, 1.78], [1.471, 5.679, 3.59], [3.789, 4.398, 4.023], [9.586, 6.971, 6.181], [5.386, 3.807, 6.118], [8.405, 11.135, 6.992], [7.764, 0.344, 11.108], [3.98, 1.548, 8.159], [2.936, 7.409, 0.199], [3.138, 5.698, 6.579], [8.451, 8.965, 8.412], [7.056, 4.237, 3.622], [10.135, 4.583, 4.316], [1.652, 4.996, 10.244], [7.894, 11.016, 3.408], [9.813, 1.592, 3.365], [1.257, 7.262, 5.452], [1.695, 10.781, 0.934], [4.576, 1.748, 3.997], [4.125, 9.565, 1.656], [1.659, 8.649, 2.797], [0.084, 6.703, 8.956], [3.854, 7.24, 2.868], [10.069, 10.292, 1.442], [10.96, 8.966, 7.496], [7.391, 8.647, 5.681], [2.668, 2.08, 1.83], [6.984, 5.435, 7.797], [4.795, 10.52, 6.656], [8.22, 2.596, 1.521], [2.857, 5.068, 1.465], [4.38, 5.233, 8.923], [0.114, 6.739, 1.01], [9.834, 10.598, 9.735], [0.212, 4.871, 6.507], [1.044, 0.868, 9.801], [9.633, 2.445, 6.09], [10.214, 1.457, 0.399], [2.971, 9.677, 9.021]], "Sr": [[0.382, 10.753, 3.3], [2.01, 7.693, 7.718], [9.084, 7.801, 1.531], [7.655, 6.426, 4.537], [2.028, 2.851, 9.102], [6.778, 7.316, 9.485], [9.317, 5.13, 7.805], [3.096, 1.294, 5.851], [5.847, 3.158, 8.734]]}}, "run_times": ["melt and quench on the learned potential PET-MAD-S 1.6 (with VASP's single points, to correct its pressure), 6 runs (99 to 103 atoms): 7,680 to 11,739 s each on 4 vCPUs (AMD EPYC).", "r²SCAN+rVV10 relaxation in VASP, 6 runs (99 to 103 atoms): 379 to 6,124 s each on 16 vCPUs (AMD EPYC, Intel Xeon).", "r²SCAN response to a field in VASP, 4 runs (99 to 103 atoms): 1,196 to 3,044 s each on 16 vCPUs (AMD EPYC, Intel Xeon).", "r²SCAN+rVV10 force constants in VASP, 4 runs (99 to 103 atoms): 900 to 1,070 s each on 16 vCPUs (AMD EPYC, Intel Xeon).", "r²SCAN+rVV10 elastic constants in VASP, 6 runs (99 to 103 atoms): 1,182 to 3,191 s each on 16 vCPUs (AMD EPYC, Intel Xeon).", "HSE06 levels in VASP, 4 runs (99 to 103 atoms): 307 to 427 s each on 16 vCPUs (AMD EPYC, Intel Xeon).", "r²SCAN optical spectrum in VASP, 4 runs (99 to 103 atoms): 639 to 1,427 s each on 16 vCPUs (AMD EPYC, Intel Xeon)."]}